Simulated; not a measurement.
{"formula": "MgCdTe2", "space_group": "Cm", "property": "phonon spectrum", "method": {"name": "harmonic phonons by finite displacements in r²SCAN+rVV10", "program": "The DFT code for the forces and phonopy 4.13 for the interpolation, with our own scripts for the force constants and sums", "known_error": "In our tests of r²SCAN on insulators without moments, the highest optical frequency at Γ, without any longitudinal shift, was typically 1.3% from the measured one (91 crystals) and the entropy at 298 K 1.2% (62), with nine in ten within about 6 and 4%, but one soft polar mode was 30% too low."}, "notes": ["The force constants are from frozen waves at 6 distinct wavevectors, on a superlattice that is at least 9 Å across.", "The LO–TO splitting is from Born charges and ε∞ found by perturbation theory with r²SCAN.", "The optical frequencies at Γ are without the shift of the longitudinal modes.", "The sums over the modes are given whether or not the crystal survives to each temperature, and leave out anharmonicity and thermal expansion.", "An instability between the calculated wavevectors could be missed, as could a weak one to a uniform strain.", "The Debye temperature is that of a Debye spectrum with the same mean frequency, and can lie far from the usual one, which rests on the sound waves.", "The dispersion's lines are in the reciprocal axes of the conventional cell, and run from Γ up to the wave that doubles the primitive cell. A point with * is interpolated, which is least sure for the lowest branches, and can make a real mode imaginary. At ζ = 0 the longitudinal modes have their shift for that direction. On a superlattice under 10 Å across, a low mode with * can be off by half or more, as one was in our test of HfVGe. Here the interpolation may well make the lowest modes too soft.", "Wavevectors q are in the reciprocal axes of the conventional cell.", "The values leave out spin–orbit coupling.", "The remaining notes are on the crystal's structure and ground state.", "The gap in r²SCAN+rVV10 is typically 20 to 30% too narrow, by our tests.", "With spin–orbit coupling a gap in r²SCAN+rVV10 is usually too narrow, so it needn't be nearer the real one than the gap without."], "caution": "Some of these results are doubtful; see the notes after them.", "values": {"has_imaginary_modes": false, "highest_frequency_cm-1": 279, "optical_frequencies_at_gamma_cm-1": [30, 32, 42, 45, 56, 58, 107, 111, 120, 139, 140, 141, 143, 145, 147, 242, 244, 246, 249, 255, 264], "highest_longitudinal_frequency_at_gamma_cm-1": 279, "frequencies_at_zone_boundary_cm-1": {"q = (1, 0, 0)": [25, 26, 26, 26, 33, 35, 43, 45, 79, 79, 117, 127, 139, 140, 143, 144, 149, 150, 241, 246, 248, 251, 268, 274], "q = (1, 0, 1/2)": [28, 32, 38, 39, 41, 47, 48, 52, 82, 91, 97, 105, 140, 143, 144, 146, 151, 152, 240, 245, 246, 252, 264, 273], "q = (0, 0, 1/2)": [28, 30, 32, 37, 40, 47, 56, 59, 68, 78, 111, 115, 140, 140, 142, 143, 149, 156, 240, 243, 245, 250, 262, 278], "q = (1/2, 1/2, 1/2)": [30, 31, 35, 41, 43, 47, 60, 62, 108, 111, 117, 127, 140, 141, 142, 145, 147, 148, 236, 241, 245, 254, 263, 268], "q = (1/2, 1/2, 0)": [36, 40, 45, 48, 54, 56, 64, 67, 100, 108, 116, 118, 136, 139, 142, 146, 151, 151, 237, 241, 244, 250, 258, 262]}, "dispersion_cm-1": {"(ζ, 0, 0)": {"ζ = 0": [0, 0, 0, 30, 32, 42, 45, 56, 59, 107, 111, 120, 139, 140, 142, 143, 147, 155, 242, 246, 247, 250, 264, 274], "ζ = 1/4*": [7, 8, 21, 30, 32, 40, 45, 53, 57, 107, 113, 119, 139, 140, 142, 143, 147, 155, 241, 246, 247, 250, 265, 274], "ζ = 1/2*": [15, 15, 29, 30, 38, 40, 45, 46, 53, 103, 114, 121, 139, 140, 142, 144, 148, 153, 241, 246, 247, 251, 266, 274], "ζ = 3/4*": [21, 22, 28, 29, 36, 36, 45, 45, 63, 93, 116, 125, 139, 140, 143, 144, 149, 151, 241, 246, 248, 251, 267, 274], "ζ = 1": [25, 26, 26, 26, 33, 35, 43, 45, 79, 79, 117, 127, 139, 140, 143, 144, 149, 150, 241, 246, 248, 251, 268, 274]}, "(0, ζ, 0)": {"ζ = 0": [0, 0, 0, 30, 32, 42, 45, 56, 58, 107, 111, 120, 139, 141, 143, 145, 147, 153, 243, 244, 249, 255, 264, 267], "ζ = 1/4*": [24, 28, 36, 46, 48, 56, 58, 70, 70, 109, 113, 117, 136, 138, 142, 145, 149, 154, 240, 245, 247, 251, 256, 266], "ζ = 1/2*": [35, 38, 42, 50, 56, 61, 64, 65, 99, 111, 112, 120, 135, 140, 142, 146, 151, 151, 237, 241, 244, 250, 258, 262], "ζ = 3/4*": [28, 30, 38, 41, 46, 50, 62, 66, 87, 88, 114, 120, 137, 138, 145, 146, 150, 151, 238, 244, 248, 253, 263, 265], "ζ = 1": [25, 26, 26, 26, 33, 35, 43, 45, 79, 79, 117, 127, 139, 140, 143, 144, 149, 150, 241, 246, 248, 251, 268, 274]}, "(0, 0, ζ)": {"ζ = 0": [0, 0, 0, 30, 32, 42, 45, 56, 58, 108, 111, 120, 140, 140, 143, 145, 146, 152, 242, 244, 246, 252, 262, 278], "ζ = 1/8*": [8, 10, 19, 31, 35, 41, 45, 54, 60, 103, 113, 119, 140, 140, 143, 145, 146, 153, 241, 244, 246, 252, 262, 278], "ζ = 1/4*": [16, 18, 32, 37, 41, 43, 46, 50, 62, 95, 113, 118, 140, 140, 143, 144, 147, 154, 241, 243, 245, 251, 262, 278], "ζ = 3/8*": [24, 25, 33, 40, 41, 47, 52, 53, 65, 85, 111, 116, 140, 140, 143, 143, 148, 155, 241, 243, 245, 250, 262, 278], "ζ = 1/2": [28, 30, 32, 37, 40, 47, 56, 59, 68, 78, 111, 115, 140, 140, 142, 143, 149, 156, 240, 243, 245, 250, 262, 278]}}, "density_of_states": {"bin_width_cm-1": 20, "percent_of_modes": [1, 13, 15, 6, 3, 10, 6, 20, 0, 0, 0, 3, 15, 7]}, "mean_frequency_cm-1": 131, "mean_frequency_by_element_cm-1": {"Mg": 229, "Cd": 94, "Te": 100}, "debye_temperature_of_the_mean_frequency_K": 251, "widest_gap_cm-1": 80, "branch_groups": [{"branches": 12, "range_cm-1": [0, 127], "kinetic_energy_percent": {"Te": 67, "Cd": 27}}, {"branches": 6, "range_cm-1": [135, 156], "kinetic_energy_percent": {"Te": 53, "Cd": 46}}, {"branches": 6, "range_cm-1": [236, 279], "kinetic_energy_percent": {"Mg": 88, "Te": 12}}], "zero_point_energy_meV_per_atom": 24.3, "vibrational_free_energy_meV_per_atom": {"50 K": 22, "100 K": 15, "200 K": -13, "298 K": -52, "600 K": -216, "1000 K": -493}, "vibrational_entropy_J_per_K_mol_atoms": {"50 K": 9.0, "100 K": 19.2, "200 K": 33.6, "298 K": 42.9, "600 K": 60.0, "1000 K": 72.6}, "isochoric_heat_capacity_J_per_K_mol_atoms": {"50 K": 11.3, "100 K": 18.2, "200 K": 22.7, "298 K": 23.9, "600 K": 24.7, "1000 K": 24.8}, "isochoric_specific_heat_at_298_K_J_per_g_K": 0.244, "mean_on_site_force_constant_N_per_m": {"Mg": 81, "Cd": 77, "Te": 99}, "rms_displacement_along_one_axis_at_298_K_Å": null, "rms_displacement_along_one_axis_at_0_K_Å": null, "rms_displacement_by_axis_at_298_K_Å": null}, "structure": {"cell": {"a": 15.197, "b": 4.586, "c": 7.92, "beta": 100.07}, "sites": [["Mg", "2a", 0, 0, 0], ["Mg", "2a", 0.2507, 0, 0.7508], ["Cd", "2a", 0.5011, 0, 0.5003], ["Cd", "2a", 0.7504, 0, 0.2471], ["Te", "2a", 0.065, 0, 0.6922], ["Te", "2a", 0.3123, 0, 0.4398], ["Te", "2a", 0.5613, 0, 0.1826], ["Te", "2a", 0.814, 0, 0.9322]], "relaxed_in": "r²SCAN+rVV10", "starting_structure": "a calculated one from the Alexandria database"}, "ground_state": {"method": "r²SCAN+rVV10", "program": "dft", "energy_above_hull_meV_per_atom": 2, "magnetic_order": "none"}, "notes_on_the_results": {"notes": ["No mode is imaginary at the wavevectors that were calculated. Between them the interpolation dips to 8i cm⁻¹ in a few modes, which is probably its own error. Calculated directly at q = (1/8, 1/8, 1/8), where it gave 7i, the lowest mode is 16 cm⁻¹.", "The zone's boundary is listed only where a wave doubles the cell. The softest mode there has 51% of its kinetic energy on Te and 47% on Cd, and moves the atoms mostly along b.", "The displacements are unsettled and may be far off, and the sums at 50 to 200 K are less sure than the rest, since they rest on the longest waves, which the interpolation makes too soft."]}, "run_times": {"this_property": ["r²SCAN+rVV10 single point, 34 runs (8 atoms): from 25 s (80 k-points) to 38 s (96 k-points) on 4 vCPUs (AMD EPYC), summing to 16 min.", "r²SCAN+rVV10 single point, 122 runs: from 13 s (16 atoms, 40 k-points) to 2.9 min (64 atoms, 12 k-points) on 16 vCPUs (AMD EPYC), summing to 81 min.", "r²SCAN DFPT permittivity and Born charges with their ground state (8 atoms, 72 k-points, further k-points of its own for the field's response): 49 s on 16 vCPUs (AMD EPYC).", "phonopy, phonon spectrum and thermal properties from given force constants (8 atoms): 2 s on 4 vCPUs (Intel Xeon).", "phonopy, phonon density of states from given force constants (8 atoms): 2 s on 4 vCPUs (Intel Xeon).", "phonopy, phonon dispersion from given force constants (8 atoms): 2 s on 4 vCPUs (Intel Xeon).", "Together these used 23 vCPU-hours."]}}